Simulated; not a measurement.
{"formula": "Li2SrNb2O7", "space_group": "I4/mmm", "property": "infrared spectrum", "method": {"name": "r²SCAN, from the harmonic vibrations at Γ and the Born charges", "program": "dft", "known_error": "In our tests of r²SCAN on 200 measured infrared and Raman lines of 41 crystals, half of the frequencies were within 1.6% and nine in ten within 7%, soft ones worst, but no intensity was compared with a measurement."}, "notes": ["By symmetry, the optical modes are 3A1g + 2B1g + 5Eg, seen in Raman spectra alone; 5A2u + 6Eu, seen in infrared spectra alone; and B2u, seen in neither.", "Only a few kinds of bond are examined in naming a mode's motion, so it may also stretch others.", "The lines are at their harmonic, transverse frequencies, and a negative one is imaginary. Stability away from Γ wasn't calculated. Intensities are areas, averaged over directions and for a mole of the formula as it's written. A relative one has the largest as 100, and is null where symmetry forbids the line. Brackets give the direction of the field that is absorbed. Only the main shares of the kinetic energy are given.", "The remaining notes are on the crystal's structure and ground state.", "A measured crystal that otherwise matches it is reported with a distortion to a lower symmetry, which the calculated one lacks.", "The gap in r²SCAN is typically 20 to 30% too narrow, by our tests."], "caution": "Some of these results are doubtful; see the notes after them.", "values": {"infrared_active_lines": 11, "strongest_line_cm-1": null, "as_calculated_for_the_unstable_structure": {"strongest_line_cm-1": null, "its_intensity_km_per_mol": null, "total_intensity_km_per_mol": 20574, "highest_polar_longitudinal_frequency_cm-1": 837, "lines": [{"frequency_cm-1": -79, "symmetry": "Eu (⊥ c)", "relative_intensity": 100, "raman_active": false, "kinetic_energy": "O 62%, Nb 32%", "motion": "stretches Nb–O"}, {"frequency_cm-1": 22, "symmetry": "Eg", "relative_intensity": null, "raman_active": true, "kinetic_energy": "Nb 97%"}, {"frequency_cm-1": 121, "symmetry": "Eu (⊥ c)", "relative_intensity": 0, "raman_active": false, "kinetic_energy": "Sr 75%, Nb 21%"}, {"frequency_cm-1": 153, "symmetry": "Eg", "relative_intensity": null, "raman_active": true, "kinetic_energy": "O 98%"}, {"frequency_cm-1": 155, "symmetry": "A2u (∥ c)", "relative_intensity": 10, "raman_active": false, "kinetic_energy": "Sr 39%, Li 25%, Nb 23%"}, {"frequency_cm-1": 164, "symmetry": "A2u (∥ c)", "relative_intensity": 16, "raman_active": false, "kinetic_energy": "O 39%, Sr 37%, Li 23%"}, {"frequency_cm-1": 168, "symmetry": "A1g", "relative_intensity": null, "raman_active": true, "kinetic_energy": "Nb 64%, O 36%"}, {"frequency_cm-1": 170, "symmetry": "B1g", "relative_intensity": null, "raman_active": true, "kinetic_energy": "Li 69%, O 31%"}, {"frequency_cm-1": 196, "symmetry": "Eu (⊥ c)", "relative_intensity": 5, "raman_active": false, "kinetic_energy": "O 85%"}, {"frequency_cm-1": 247, "symmetry": "B2u", "relative_intensity": null, "raman_active": false, "kinetic_energy": "O 100%"}, {"frequency_cm-1": 270, "symmetry": "Eu (⊥ c)", "relative_intensity": 10, "raman_active": false, "kinetic_energy": "O 74%, Li 26%"}, {"frequency_cm-1": 304, "symmetry": "B1g", "relative_intensity": null, "raman_active": true, "kinetic_energy": "O 69%, Li 31%"}, {"frequency_cm-1": 343, "symmetry": "Eg", "relative_intensity": null, "raman_active": true, "kinetic_energy": "O 100%"}, {"frequency_cm-1": 351, "symmetry": "Eu (⊥ c)", "relative_intensity": 9, "raman_active": false, "kinetic_energy": "Li 52%, O 48%"}, {"frequency_cm-1": 404, "symmetry": "Eg", "relative_intensity": null, "raman_active": true, "kinetic_energy": "Li 99%"}, {"frequency_cm-1": 435, "symmetry": "A2u (∥ c)", "relative_intensity": 5, "raman_active": false, "kinetic_energy": "Li 46%, O 27%, Nb 26%"}, {"frequency_cm-1": 439, "symmetry": "A1g", "relative_intensity": null, "raman_active": true, "kinetic_energy": "O 79%, Nb 21%"}, {"frequency_cm-1": 538, "symmetry": "Eg", "relative_intensity": null, "raman_active": true, "kinetic_energy": "O 99%", "motion": "stretches Nb–O"}, {"frequency_cm-1": 540, "symmetry": "A2u (∥ c)", "relative_intensity": 23, "raman_active": false, "kinetic_energy": "O 97%", "motion": "stretches Nb–O"}, {"frequency_cm-1": 553, "symmetry": "Eu (⊥ c)", "relative_intensity": 50, "raman_active": false, "kinetic_energy": "O 100%", "motion": "stretches Nb–O"}, {"frequency_cm-1": 771, "symmetry": "A2u (∥ c)", "relative_intensity": 3, "raman_active": false, "kinetic_energy": "O 95%", "motion": "stretches Nb–O"}, {"frequency_cm-1": 793, "symmetry": "A1g", "relative_intensity": null, "raman_active": true, "kinetic_energy": "O 84%, Nb 16%", "motion": "stretches Nb–O"}]}}, "structure": {"cell": {"a": 3.959, "c": 18.013}, "sites": [["Li", "4d", 0, 0.5, 0.25], ["Sr", "2a", 0, 0, 0], ["Nb", "4e", 0, 0, 0.3837], ["O", "2b", 0, 0, 0.5], ["O", "4e", 0, 0, 0.2801], ["O", "8g", 0, 0.5, 0.1058]], "relaxed_in": "r²SCAN", "starting_structure": "a calculated one from the Materials Project"}, "ground_state": {"method": "r²SCAN", "program": "dft", "energy_above_hull_meV_per_atom": 11, "magnetic_order": "none"}, "notes_on_the_results": {"notes": ["The mode at 79i cm⁻¹ would give the strongest line if its frequency were real. No line or strength counts as a value, since the structure is unstable.", "The Born charges, as means over directions and each element's atoms, are 1.14 for Li, 2.39 for Sr, 7.81 for Nb and −2.90 for O. A line's dipole needn't follow from the mean Born charges, since their principal values run from −6.38 to −1.45 for O.", "An imaginary frequency means that in r²SCAN the crystal would distort along that vibration. Moving the atoms along the vibration at 79i cm⁻¹ would lower the space group to Imm2 or Fmm2, or further, depending on how its components are combined."]}, "run_times": {"this_property": ["r²SCAN DFPT Γ-point phonons, permittivity and Born charges with their ground state (12 atoms, 100 k-points, further k-points of its own for the field's response): 21 s on 16 vCPUs (AMD EPYC)."]}}